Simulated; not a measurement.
{"formula": "AgZnIn3", "space_group": "P2_1/m", "property": "orbital make-up of the electronic states", "method": {"name": "r²SCAN, with Löwdin's projections of the states", "program": "our DFT code", "known_error": "In our tests on 61 crystals, our DFT code and VASP agreed within 0.05 eV on a centre and 1 point on a share nine times in ten, but another choice of orbitals often changes a share by 10 to 60% of itself, and typically moves a centre by 0.1 eV, or by 0.3 for an early metal's d and 0.7 for a metal's p."}, "notes": ["Our DFT code projects the states on free atoms' orbitals, made orthogonal by Löwdin's method, and our own script averages over energy, so counts and shares are approximate.", "A shell's centre is the mean energy of the middle 80% of its filled states, over all its element's atoms, and its marks are the means around their 10% and 90% points. Its count includes its share of the bonds, so a formally empty shell has one too.", "In our tests against measurement (in arXiv:1505.05245 and arXiv:2007.11150), r²SCAN put the d states of Zn and Cd 1.6 to 3.2 eV too high.", "Energies are from the Fermi level, and states are counted down to −12 eV, or −17 for Zn 3d, In 5s and In 5p. A shell may have gaps between its marks, so its centre is a mean and needn't be a level. Weight in a distant band can pull a mark far out, and the centre too.", "Densities of states are of both spins, and are converged to about 5%, except beside narrow peaks and in dips. Those at the Fermi level are averaged over about 0.1 eV, so beside a steep edge they take in its tail.", "The rest of the states lies in shells that aren't named, such as most elements' outer s, or in no orbital, as between the atoms. Most metals' empty p shells aren't projected on, so their neighbours' counts and shares take in part of that weight.", "These states are calculated without spin–orbit coupling, which would split In 5p."], "caution": "The crystal's structure or ground state is in some doubt; see the notes after the results.", "values": {"filled_shells": {"Ag 4d": {"electrons_per_atom": 9.8, "centre_eV": -5.22, "lower_mark_eV": -6.1, "upper_mark_eV": -4.3}, "Zn 3d": {"electrons_per_atom": 10.0, "centre_eV": -7.84, "lower_mark_eV": -8.0, "upper_mark_eV": -7.5}, "In 5s": {"electrons_per_atom": 1.3, "centre_eV": -5.09, "lower_mark_eV": -8.5, "upper_mark_eV": -1.2}, "In 5p": {"electrons_per_atom": 2.1, "centre_eV": -3.36, "lower_mark_eV": -7.6, "upper_mark_eV": -0.6}}, "states_at_the_fermi_level_per_eV_per_atom": 0.32, "mean_states_per_eV_per_atom_in_ranges_from_the_fermi_level": {"−1.5 to 0 eV": 0.37, "−0.3 to 0 eV": 0.36, "0 to 0.3 eV": 0.33, "0 to 1.5 eV": 0.37}, "shares_at_the_fermi_level_percent": {"In 5p": 63, "In 5s": 18, "Ag 4d": 3, "Zn 3d": 1, "the rest": 16}, "states_at_the_fermi_level_per_eV_per_atom_of_its_element": {"Ag 4d": 0.043, "Zn 3d": 0.009, "In 5s": 0.097, "In 5p": 0.33}}, "structure": {"cell": {"a": 3.216, "b": 10.245, "c": 6.95, "beta": 98}, "sites": [["Ag", "2e", 0.127, 0.25, 0.0686], ["Zn", "2e", 0.5081, 0.25, 0.7619], ["In", "2e", 0.7936, 0.25, 0.4184], ["In", "4f", -0.0161, 0.5164, 0.2342]], "relaxed_in": "r²SCAN", "starting_structure": "a calculated one from the Alexandria database"}, "ground_state": {"method": "r²SCAN", "program": "our DFT code", "energy_above_hull_meV_per_atom": 104, "magnetic_order": "none"}, "notes_on_the_results": {"notes": ["Within 1.5 eV of the Fermi level the density of states, per eV and atom and averaged over about 0.1 eV, is highest (0.41) at +0.70 eV. Within 1.5 eV of the Fermi level it is lowest (0.32) at the Fermi level.", "The remaining notes are on the crystal's structure and ground state.", "Started from a learned potential's guess instead, DFT relaxes the crystal into another form, with space group P2_1/m and 23.13 Å³ per atom, which is 12 meV per atom lower, and which the energy above the hull doesn't count."]}, "run_times": {"this_property": ["Our DFT code, r²SCAN single point with density of states (10 atoms, 220 k-points, 1,470-point k-mesh for the density of states): 49 s on 16 vCPUs (Intel Xeon)."]}}